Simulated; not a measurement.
{"formula": "Ca2HfTiO6", "space_group": "P2_1/c", "property": "electric field gradients and quadrupole couplings", "method": {"name": "r²SCAN", "program": "dft", "known_error": "In our tests on 74 crystals, 83 quadrupole couplings of various elements lay typically 10% from the measured ones, and within 25% four times in five, though small ones can be far off."}, "notes": ["The gradients are for atoms at rest. Vzz is the tensor's principal value of largest size. A coupling is the size of eQVzz/h, for the isotope's tabulated quadrupole moment Q (Stone, IAEA, INDC(NDS)-0833, 2021). A site's number counts its element's sites in the structure's order.", "Spin–orbit coupling is left out, which can move the gradients at and beside Hf. In our tests it moved some heavy elements' by next to nothing, and Bi's in Bi₂Se₃ by over half.", "The remaining notes are on the crystal's structure and ground state.", "In a wide-gap oxide of Ti, V, Nb, Ta, Mo or W, the gap in r²SCAN is typically 0 to 15% below the measured edge of absorption, by our tests."], "caution": "Some of these results are doubtful; see the notes after them.", "values": {"sites": {"Ca": {"Vzz_1e21_V_per_m2": -2.26, "asymmetry": 0.08, "isotope": "43Ca", "quadrupole_coupling_size_MHz": 2.23, "highest_NQR_line_MHz": 0.477}, "Hf": {"Vzz_1e21_V_per_m2": 3.83, "asymmetry": 0.94, "isotope": "177Hf", "quadrupole_coupling_size_MHz": 312, "highest_NQR_line_MHz": 60.5}, "Ti": {"Vzz_1e21_V_per_m2": 0.65, "asymmetry": 0.99, "isotope": "49Ti", "quadrupole_coupling_size_MHz": 3.91, "highest_NQR_line_MHz": 0.748}, "O1": {"Vzz_1e21_V_per_m2": 1.16, "asymmetry": 0.74, "isotope": "17O", "quadrupole_coupling_size_MHz": 0.72, "highest_NQR_line_MHz": 0.199}, "O2": {"Vzz_1e21_V_per_m2": -1.4, "asymmetry": 0.29, "isotope": "17O", "quadrupole_coupling_size_MHz": 0.864, "highest_NQR_line_MHz": 0.255}, "O3": {"Vzz_1e21_V_per_m2": -1.55, "asymmetry": 0.28, "isotope": "17O", "quadrupole_coupling_size_MHz": 0.957, "highest_NQR_line_MHz": 0.283}}}, "structure": {"cell": {"a": 5.458, "b": 5.6, "c": 9.501, "beta": 124.85}, "sites": [["Ca", "4e", 0.2618, 0.0479, 0.7501], ["Hf", "2a", 0, 0, 0], ["Ti", "2d", 0.5, 0, 0.5], ["O", "4e", 0.1656, 0.0288, 0.2572], ["O", "4e", 0.2587, 0.6991, 0.0477], ["O", "4e", 0.3524, 0.2117, 0.0489]], "relaxed_in": "r²SCAN", "starting_structure": "a calculated one from the Alexandria database"}, "ground_state": {"method": "r²SCAN", "program": "dft", "energy_above_hull_meV_per_atom": 12, "magnetic_order": "none"}, "notes_on_the_results": {"notes": ["Where the asymmetry is near 1, Vzz's sign and axis say little."]}, "run_times": {"this_property": ["r²SCAN single point with electric field gradients (20 atoms, 160 k-points): 11 s on 16 vCPUs (AMD EPYC)."]}}